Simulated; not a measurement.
{"formula": "Ba2SrAs4", "space_group": "Fdd2", "property": "point defect", "of": {"defect": "Se on As's site", "site": ["As", "16b", 0.0943, 0.3287, 0.9967]}, "method": {"name": "r²SCAN+rVV10 supercell at one k-point, searched from several starting structures in PBEsol, corrected for its size, and set against HSE06's band edges", "program": "VASP 6.6.1, with our DFT code for the band edges and the permittivity, and pydefect 0.10.1 for the correction"}, "notes": ["Charges from +1 to −1 were calculated, in a supercell of 56 atoms whose images lie 12.2 Å apart. There, at one mean-value k-point, away from Γ, VASP relaxed eleven defect structures with PBEsol, and then, with r²SCAN+rVV10, the best at each charge that the defect held. A relaxation stops, often at its first step in the second functional, once it is predicted to gain under 4 meV more in the first or 8 meV in the second, and that gain is counted. One that runs out of steps may have up to 50 meV left. The size correction (after Kumagai and Oba) uses a static permittivity of 13.5 to 18.7 by axis. Of two sites it is on the one that is lowest at a charge of +1, by 0.79 eV in PBEsol. Its other charges were started only there, and on another site its levels may differ.", "Only the nearest neighbours are listed, so longer bonds may be left out."], "caution": "Some of these results are doubtful; see the notes after them.", "values": {"host_band_gap_eV": 1.18, "stable_charges": [1, 0, -1], "transition_levels": [{"charges": "+1/0", "above_valence_band_eV": 0.48, "below_conduction_band_eV": 0.7}, {"charges": "0/-1", "above_valence_band_eV": 0.76, "below_conduction_band_eV": 0.42}], "formation_energy_with_fermi_level_at_valence_band_top_eV": {"+1": 0.52, "0": 1.0, "-1": 1.76}, "formation_energy_with_fermi_level_in_mid_gap_eV": 1.0, "growth_for_these_energies": {"favours_the_defect": "most", "chemical_potentials_from_elements_at_0_K_eV": {"Se": -2.36, "As": -0.22}, "in_equilibrium_with": ["the phases into which the crystal would decompose, in its place", "solid Ba₃As₄ (structure by analogy)", "solid Sr₃As₄ from the Materials Project", "solid BaAs₂ from the Materials Project", "solid SrSe from the Materials Project"]}, "unpaired_electrons": {"+1": 0, "0": 1, "-1": 0}, "capture_of_a_carrier": {"charge_before": 1, "captures": "electron", "zero_phonon_line_eV": 0.7, "relaxation_energy_eV": 0.53, "mean_phonon_energy_meV": 13, "huang_rhys_factor": 41.4, "classical_barrier_to_nonradiative_capture_eV": 0.01, "emission_peak_if_radiative_eV": null, "emission_width_at_300_K_eV": null}}, "structure": {"cell": {"a": 15.409, "b": 18.753, "c": 6.078}, "sites": [["Ba", "16b", -0.0008, 0.168, 0], ["Sr", "8a", 0, 0, 0.5172], ["As", "16b", 0.0819, 0, 0.0145], ["As", "16b", 0.0943, 0.3287, 0.9967]], "relaxed_in": "r²SCAN+rVV10", "starting_structure": "a calculated one, made by putting other elements into a structure from the Materials Project or the Crystallography Open Database and relaxing it with the learned potential PET-OMat"}, "ground_state": {"method": "r²SCAN+rVV10", "program": "our DFT code", "energy_above_hull_meV_per_atom": 7, "magnetic_order": "none"}, "notes_on_the_results": {"notes": ["Aligned by the mean electrostatic potential, HSE06's valence-band top lies 0.22 eV below r²SCAN+rVV10's, and its conduction-band bottom 0.19 eV above r²SCAN+rVV10's, whose gap is 0.77 eV with the supercell's settings. Unless it is said below, a deep level stays put while those edges move, so its depth changes by that edge's shift.", "At a charge of +1, it has 1 As at 2.59 Å and 1 Sr at 3.15 Å, where As had 1 As at 2.47 Å and 1 Sr at 3.14 Å. At a charge of 0, with one unpaired electron and 59% of the atoms' spin on one As and one Se, it has 1 As at 3.17 Å, 2 Sr at 3.20 Å and 4 Ba at 3.20 to 3.46 Å, where As had 1 As at 2.47 Å, 1 Sr at 3.14 Å and 4 Ba at 3.32 to 3.38 Å, and lies 0.4 Å off the site. At a charge of −1, it has 2 Sr at 3.07 to 3.24 Å, 4 Ba at 3.12 to 3.51 Å and 1 As at 3.53 Å, where As had 1 As at 2.47 Å, 1 Sr at 3.14 Å and 3 Ba at 3.32 to 3.38 Å, and lies 0.6 Å off the site.", "These energies put the crystal 7 meV per atom above its competing phases of other formulas, which is within the functional's error, so it is taken as level with them, which narrows the chemical potentials' range or fixes them.", "At a charge of +1 the defect can capture an electron from the conduction-band bottom, which frees 0.70 eV. The atoms then move, by 5.1 amu^½ Å in mass-weighted distance, and give 0.53 eV to phonons, so the emission peaks at 0.17 eV. Of that relaxation, 0.07 eV is the correction for the cell's size, mostly for the ions' polarisation beyond it. The motion and its forces are only those within the cell. By the forces that set off that motion, the phonons' mean energy is 13 meV, and so the Huang–Rhys factor is 41. That makes the band 0.19 eV wide at half its height in the cold, and 0.39 eV at 300 K. The two states' parabolas cross 0.01 eV up, which is the classical barrier to capture without light. Any error in HSE06's gap passes into these energies. Stiff modes rule the phonons' mean energy, so the Huang–Rhys factor is a lower bound. By these energies so much of what the capture frees goes to phonons that it would hardly give light, so its peak and width are only for information. In our tests in GaN, this method's emission peaks were 0.15 to 0.9 eV too low.", "Not every starting structure settled in the search for a distortion that traps an electron at a charge of +1, so a lower state at a charge of 0 may have been missed.", "The remaining notes are on the crystal's structure and ground state.", "At its size, the gap in r²SCAN+rVV10 is typically 20 to 40% too narrow, by our tests, and can be under half the real one."], "on_the_method": {"known_error": "Twenty donors' levels were 0.15 eV from measured ones on average, but the seven deeper than 0.1 eV were 0.4 off and the worst 1.4; formation energies were 0.5 eV off for Schottky and Frenkel pairs, nearly all in halides, and a like calculation of neutral oxygen vacancies was 0.8 eV off."}}, "run_times": {"this_property": ["Our DFT code, r²SCAN single point, 2 runs (14 atoms): 17 s (24 k-points) and 42 s (96 k-points) on 4 vCPUs (AMD EPYC).", "Our DFT code, r²SCAN single point with band energies (14 atoms, 48 k-points, bands at 88 k-points): 30 s on 16 vCPUs (AMD EPYC).", "Our DFT code, r²SCAN single point with band energies (14 atoms, 48 k-points, bands at 4 k-points): 28 s on 4 vCPUs (AMD EPYC).", "Our DFT code, HSE06 single point with band energies (14 atoms, 45 k-points, bands at 2 k-points): 4.7 min on 16 vCPUs (AMD EPYC).", "Our DFT code, r²SCAN single point with band energies (14 atoms, 75 k-points, bands at 4 k-points): 45 s on 4 vCPUs (Intel Xeon).", "Our DFT code, r²SCAN DFPT Γ-point phonons, permittivity and Born charges with their ground state (14 atoms, 48 k-points, further k-points of its own for the field's response): 2.4 min on 16 vCPUs (AMD EPYC).", "pydefect, finite-size charge corrections, 24 runs: 1 to 3 s each on 4 vCPUs, summing to 60 s.", "Its runs, timed or not, include those on the perfect crystal, and any on an element, but not those behind its hull of competing phases."]}}